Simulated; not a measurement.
{"formula": "Y7Ir2Te2", "space_group": "Imm2", "property": "relaxed structure and formation energy", "method": {"name": "r²SCAN", "program": "dft", "known_error": "On alloys and other crystals with few anions or none in our tests, it missed measured formation enthalpies by 0.05 eV per atom and volumes by 1.5% on average. Its competing phases and elements may have used any of our builds. Put on one zero, their energies agreed within 0.13 meV per atom in nine of ten, but about one magnetic run in fifty ended in another state."}, "notes": ["A learned potential took the relaxation's first steps, and DFT finished it. No distortion of lower symmetry was looked for, except any that an order of spins or orbitals brings, so the crystal may be unstable against one.", "The values with spin–orbit coupling rest on a further run, with no atom moved. All the others leave it out.", "The hull is built from a list of measured and predicted phases of these elements, in the same method. Most of those were relaxed by a learned potential and then loosely by DFT, which in a few left the potential's cell as it was.", "In our tests the cohesive energies of 22 transition metals missed by 0.4 eV per atom on average, and a compound carries its elements' errors in proportion.", "The states at the Fermi level are averaged over about 0.1 eV.", "A label such as Y1 counts that element's sites, in the structure's order.", "The formation energy is relative to hcp Y (ferromagnetic in r²SCAN, unlike the real metal; the moments lower that metal by about 40 meV per Y atom), fcc Ir and trigonal Te.", "Our list of phases has no other structure of this formula, so none was compared."], "values": {"formation_energy_eV_per_atom": -1.022, "energy_above_hull_meV_per_atom": 0, "cohesive_energy_eV_per_atom": 5.35, "band_gap_eV": 0.0, "states_at_fermi_level_per_eV_per_atom": 0.6, "unenhanced_sommerfeld_coefficient_mJ_per_K2_per_mol_of_atoms": 1.42, "density_g_per_cm3": 7.05, "volume_Å3_per_atom": 27.03, "magnetic_order": "none", "formation_energy_with_spin_orbit_eV_per_atom": -1.014, "band_gap_with_spin_orbit_eV": 0.0, "states_at_fermi_level_with_spin_orbit_per_eV_per_atom": 0.6, "dimensions_of_bonding": 3, "is_polar": true, "nearest_neighbours_Å": {"Y–Ir": 2.86, "Y–Te": 3.13}, "neighbours": {"Y1": "3 Te (2 at 3.16 and 1 at 3.22 Å), 10 Y (4 at 3.73, 4 at 3.75 and 2 at 3.97 Å) and 2 Ir at 3.83 Å", "Y2": "2 Ir at 2.86 Å, 3 Te (1 at 3.13 and 2 at 3.21 Å) and 3 Y (2 at 3.51 and 1 at 3.52 Å)", "Y3": "3 Ir (2 at 2.87 and 1 at 3.09 Å), 1 Te at 3.19 Å and 8 Y at 3.45 to 3.73 Å", "Y4": "3 Ir (2 at 2.89 and 1 at 3.74 Å), 2 Te at 3.19 Å and 6 Y at 3.45 to 3.79 Å", "Ir": "9 Y (7 at 2.86 to 3.09 and 2 at 3.74 to 3.83 Å)", "Te1": "7 Y (2 at 3.13, 4 at 3.19 and 1 at 3.22 Å)", "Te2": "8 Y (2 at 3.16, 2 at 3.19 and 4 at 3.21 Å)"}, "shortest_distances_of_other_pairs_Å": {"Ir–Ir": 3.97}, "lowest_mixture_of_other_formulas": [{"formula": "Y5Ir2", "space_group": "C2/c", "share_of_atoms": 0.509, "formation_energy_eV_per_atom": -0.685, "structure_is_from": "the Materials Project"}, {"formula": "Y6IrTe5", "space_group": "C2/m", "share_of_atoms": 0.436, "formation_energy_eV_per_atom": -1.529, "structure_is_by_analogy": true}, {"formula": "Y", "share_of_atoms": 0.054}], "energy_above_that_mixture_meV_per_atom": -6}, "structure": {"cell": {"a": 3.969, "b": 15.741, "c": 9.519}, "sites": [["Y", "2a", 0, 0, 0], ["Y", "4d", 0, 0.1305, 0.4135], ["Y", "4d", 0, 0.3141, 0.6241], ["Y", "4d", 0, 0.3547, 0.2677], ["Ir", "4d", 0, 0.2392, 0.9247], ["Te", "2a", 0, 0, 0.6615], ["Te", "2b", 0, 0.5, 0.759]], "relaxed_in": "r²SCAN", "before_relaxation": {"source": "a calculated one, made by putting other elements into a structure from the Materials Project or the Crystallography Open Database and relaxing it with the learned potential PET-OMat", "space_group": "Imm2", "cell": {"a": 3.962, "b": 15.801, "c": 9.505}, "sites": [["Y", "2a", 0, 0, 0], ["Y", "4d", 0, 0.1306, 0.4135], ["Y", "4d", 0, 0.3153, 0.6217], ["Y", "4d", 0, 0.3546, 0.2646], ["Ir", "4d", 0, 0.2389, 0.921], ["Te", "2a", 0, 0, 0.6615], ["Te", "2b", 0, 0.5, 0.761]]}}, "notes_on_the_results": {"notes": ["Through its 1 to 3 Te, each Y shares a face with 0 to 1 Y, edges with 0 to 2 Y, and corners with 7 to 16 Y (Y–Te–Y 66 to 143°). That count leaves out Ir.", "The relaxed crystal is itself among the listed phases, one built by analogy.", "No lower state came from starting with parallel spins."]}, "run_times": {"relaxation_and_ground_state": ["The learned potential PET-MAD, first guess at the structure, which DFT may not use (11 atoms): 13 s on 4 vCPUs (AMD EPYC).", "r²SCAN single point, 4 runs (11 atoms): from 16 s (135 k-points, light settings) to 51 s (40 k-points, spin-polarised) on 4 vCPUs (AMD EPYC), summing to 2.5 min.", "r²SCAN single point (11 atoms, 320 k-points): 16 s on 16 vCPUs (AMD EPYC).", "r²SCAN relaxation (11 atoms, 144 k-points, 5 steps): 18 s on 16 vCPUs (AMD EPYC).", "r²SCAN single point with band energies (11 atoms, 160 k-points, bands at 160 k-points): 27 s on 16 vCPUs (AMD EPYC).", "r²SCAN single point with density of states (11 atoms, 81 k-points, 648-point k-mesh for the density of states): 17 s on 16 vCPUs (AMD EPYC).", "r²SCAN+SOC single point with density of states (11 atoms, 81 k-points, 648-point k-mesh for the density of states): 55 s on 16 vCPUs (AMD EPYC).", "Together these used 46 vCPU-minutes."]}}